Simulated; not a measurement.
{"formula": "Sr2Au2Ga3", "space_group": "C2/m", "property": "relaxed structure and formation energy", "method": {"name": "r²SCAN", "program": "dft", "known_error": "On alloys and other crystals with few anions or none in our tests, it missed measured formation enthalpies by 0.05 eV per atom and volumes by 1.5% on average. Its competing phases and elements may have used any of our builds. Put on one zero, their energies agreed within 0.13 meV per atom in nine of ten, but about one magnetic run in fifty ended in another state."}, "notes": ["A learned potential took the relaxation's first steps, and DFT finished it. No distortion of lower symmetry was looked for, except any that an order of spins or orbitals brings, so the crystal may be unstable against one.", "The values with spin–orbit coupling rest on a further run, with no atom moved. All the others leave it out.", "The hull is built from a list of measured and predicted phases of these elements, in the same method. Most of those were relaxed by a learned potential and then loosely by DFT, which in a few left the potential's cell as it was.", "In our tests the cohesive energies of 22 transition metals missed by 0.4 eV per atom on average, and a compound carries its elements' errors in proportion.", "The states at the Fermi level are averaged over about 0.1 eV.", "A label such as Ga1 counts that element's sites, in the structure's order.", "The formation energy is relative to fcc Sr (ferromagnetic in r²SCAN, unlike the real metal; the moments lower that metal by about 8 meV per Sr atom), fcc Au and α-Ga.", "Our list of phases has no other structure of this formula, so none was compared."], "values": {"formation_energy_eV_per_atom": -0.595, "energy_above_hull_meV_per_atom": 83, "cohesive_energy_eV_per_atom": 3.3, "band_gap_eV": 0.0, "states_at_fermi_level_per_eV_per_atom": 0.32, "unenhanced_sommerfeld_coefficient_mJ_per_K2_per_mol_of_atoms": 0.76, "density_g_per_cm3": 7.5, "volume_Å3_per_atom": 24.63, "magnetic_order": "none", "formation_energy_with_spin_orbit_eV_per_atom": -0.604, "band_gap_with_spin_orbit_eV": 0.0, "states_at_fermi_level_with_spin_orbit_per_eV_per_atom": 0.32, "dimensions_of_bonding": 3, "is_polar": false, "nearest_neighbours_Å": {"Ga–Ga": 2.47, "Au–Ga": 2.6, "Sr–Ga": 3.22}, "neighbours": {"Sr": "8 Ga at 3.22 to 3.89 Å and 5 Au at 3.33 to 3.60 Å", "Au": "4 Ga (2 at 2.60 and 2 at 2.72 Å), 1 Au at 3.17 Å and 5 Sr at 3.33 to 3.60 Å", "Ga1": "2 Ga at 2.56 Å, 4 Au at 2.72 Å and 6 Sr (4 at 3.72 and 2 at 3.89 Å)", "Ga2": "2 Ga at 2.47 and 2.56 Å, 2 Au at 2.60 Å and 5 Sr (1 at 3.22, 2 at 3.33 and 2 at 3.57 Å)"}, "lowest_mixture_of_other_formulas": [{"formula": "SrAuGa", "space_group": "Imm2", "share_of_atoms": 0.643, "formation_energy_eV_per_atom": -0.726, "structure_is_from": "OQMD"}, {"formula": "SrAuGa3", "space_group": "Cmcm", "share_of_atoms": 0.357, "formation_energy_eV_per_atom": -0.593, "structure_is_by_analogy": true}], "energy_above_that_mixture_meV_per_atom": 83}, "structure": {"cell": {"a": 11.683, "b": 4.416, "c": 6.798, "beta": 100.54}, "sites": [["Sr", "4i", 0.324, 0, 0.269], ["Au", "4i", 0.4018, 0, 0.8058], ["Ga", "2a", 0, 0, 0], ["Ga", "4i", 0.0676, 0, 0.3797]], "relaxed_in": "r²SCAN", "before_relaxation": {"source": "a calculated one from the Alexandria database", "space_group": "C2/m", "cell": {"a": 11.66, "b": 4.49, "c": 6.894, "beta": 101.61}, "sites": [["Sr", "4i", 0.3264, 0, 0.2651], ["Au", "4i", 0.3973, 0, 0.8009], ["Ga", "2a", 0, 0, 0], ["Ga", "4i", 0.0702, 0, 0.3829]]}}, "notes_on_the_results": {"notes": ["No moments survive from a start with parallel spins."]}, "run_times": {"relaxation_and_ground_state": ["The learned potential PET-MAD, first guess at the structure, which DFT may not use (7 atoms): 13 s on 4 vCPUs (AMD EPYC).", "r²SCAN single point, 3 runs (7 atoms): from 13 s (50 k-points, spin-polarised) to 21 s (192 k-points, spin-polarised, light settings) on 4 vCPUs (Intel Xeon), summing to 47 s.", "r²SCAN single point (7 atoms, 576 k-points): 10 s on 16 vCPUs (Intel Xeon).", "r²SCAN relaxation (7 atoms, 240 k-points, 6 steps): 28 s on 16 vCPUs (Intel Xeon).", "r²SCAN single point with band energies (7 atoms, 288 k-points, bands at 348 k-points): 8 s on 16 vCPUs (AMD EPYC).", "r²SCAN single point with density of states (7 atoms, 135 k-points, 1,080-point k-mesh for the density of states): 15 s on 16 vCPUs (Intel Xeon).", "r²SCAN+SOC single point with density of states (7 atoms, 135 k-points, 1,080-point k-mesh for the density of states): 25 s on 16 vCPUs (AMD EPYC).", "Together these used 27 vCPU-minutes."]}}